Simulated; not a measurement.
{"formula": "Rb3Cu5O4", "space_group": "P2_1/c", "property": "electric field gradients and quadrupole couplings", "method": {"name": "r²SCAN", "program": "dft", "known_error": "In our tests on 74 crystals, 83 quadrupole couplings of various elements lay typically 10% from the measured ones, and within 25% four times in five, though small ones can be far off."}, "notes": ["The gradients are for atoms at rest. Vzz is the tensor's principal value of largest size. A coupling is the size of eQVzz/h, for the isotope's tabulated quadrupole moment Q (Stone, IAEA, INDC(NDS)-0833, 2021). A site's number counts its element's sites in the structure's order.", "The remaining notes are on the crystal's structure and ground state.", "r²SCAN puts Cu's and Ag's filled d levels too high, so such a compound's gap is typically 0.8 to 1.5 eV too narrow, and can close."], "caution": "Some of these results are doubtful; see the notes after them.", "structure": {"cell": {"a": 9.871, "b": 7.352, "c": 14.33, "beta": 106.63}, "sites": [["Rb", "4e", 0.1016, 0.1654, 0.0923], ["Rb", "4e", 0.2714, 0.7154, 0.0821], ["Rb", "4e", 0.3245, 0.0856, 0.8936], ["Cu", "4e", 0.0631, 0.6725, 0.7425], ["Cu", "4e", 0.0655, 0.0807, 0.3779], ["Cu", "4e", 0.2992, 0.5577, 0.8647], ["Cu", "4e", 0.4318, 0.0503, 0.234], ["Cu", "4e", 0.461, 0.198, 0.6208], ["O", "4e", 0.0048, 0.1912, 0.8882], ["O", "4e", 0.1326, 0.6528, 0.8758], ["O", "4e", 0.3934, 0.0719, 0.1029], ["O", "4e", 0.4707, 0.0363, 0.3661]], "relaxed_in": "r²SCAN", "starting_structure": "a calculated one from the Materials Project"}, "values": {"sites": {"Rb1": {"Vzz_1e21_V_per_m2": 5.57, "asymmetry": 0.67, "isotope": "87Rb", "quadrupole_coupling_size_MHz": 18.0, "highest_NQR_line_MHz": 9.63}, "Rb2": {"Vzz_1e21_V_per_m2": 5.53, "asymmetry": 0.83, "isotope": "87Rb", "quadrupole_coupling_size_MHz": 17.9, "highest_NQR_line_MHz": 9.91}, "Rb3": {"Vzz_1e21_V_per_m2": -4.03, "asymmetry": 0.42, "isotope": "87Rb", "quadrupole_coupling_size_MHz": 13.0, "highest_NQR_line_MHz": 6.69}, "Cu1": {"Vzz_1e21_V_per_m2": -8.26, "asymmetry": 0.07, "Vzz_axis": "towards a neighbouring O", "isotope": "63Cu", "quadrupole_coupling_size_MHz": 43.9, "highest_NQR_line_MHz": 22.0}, "Cu2": {"Vzz_1e21_V_per_m2": -7.95, "asymmetry": 0.05, "Vzz_axis": "towards a neighbouring O", "isotope": "63Cu", "quadrupole_coupling_size_MHz": 42.3, "highest_NQR_line_MHz": 21.1}, "Cu3": {"Vzz_1e21_V_per_m2": -7.6, "asymmetry": 0.07, "Vzz_axis": "towards a neighbouring O", "isotope": "63Cu", "quadrupole_coupling_size_MHz": 40.4, "highest_NQR_line_MHz": 20.2}, "Cu4": {"Vzz_1e21_V_per_m2": -8.75, "asymmetry": 0.12, "Vzz_axis": "towards a neighbouring O", "isotope": "63Cu", "quadrupole_coupling_size_MHz": 46.5, "highest_NQR_line_MHz": 23.3}, "Cu5": {"Vzz_1e21_V_per_m2": -7.97, "asymmetry": 0.16, "Vzz_axis": "towards a neighbouring O", "isotope": "63Cu", "quadrupole_coupling_size_MHz": 42.4, "highest_NQR_line_MHz": 21.3}, "O1": {"Vzz_1e21_V_per_m2": -5.7, "asymmetry": 0.11, "isotope": "17O", "quadrupole_coupling_size_MHz": 3.53, "highest_NQR_line_MHz": 1.06}, "O2": {"Vzz_1e21_V_per_m2": 0.65, "asymmetry": 0.78, "isotope": "17O", "quadrupole_coupling_size_MHz": 0.402, "highest_NQR_line_MHz": 0.11}, "O3": {"Vzz_1e21_V_per_m2": -6.1, "asymmetry": 0.13, "isotope": "17O", "quadrupole_coupling_size_MHz": 3.77, "highest_NQR_line_MHz": 1.13}, "O4": {"Vzz_1e21_V_per_m2": -0.98, "asymmetry": 0.57, "isotope": "17O", "quadrupole_coupling_size_MHz": 0.607, "highest_NQR_line_MHz": 0.172}}}, "ground_state": {"method": "r²SCAN", "program": "dft", "energy_above_hull_meV_per_atom": 0, "magnetic_order": "none"}, "notes_on_the_results": {"notes": ["By Löwdin's projections, Cu1's d orbitals hold 9.63 electrons, and dxy + dx²−y² − (dxz + dyz)/2 − dz² is +0.33, with z along the axis of Vzz; Cu4's d orbitals hold 9.63 electrons, and dxy + dx²−y² − (dxz + dyz)/2 − dz² is +0.33, with z along the axis of Vzz; Cu5's d orbitals hold 9.63 electrons, and dxy + dx²−y² − (dxz + dyz)/2 − dz² is +0.33, with z along the axis of Vzz. These counts move charge from anions to cations, so they compare only between sites with like neighbours, and to about 0.03 electron. A positive imbalance makes Vzz more positive, but uneven p orbitals, which aren't counted, often outweigh it.", "Where the asymmetry is near 1, Vzz's sign and axis say little."]}, "run_times": {"this_property": ["r²SCAN single point with electric field gradients (48 atoms, 36 k-points): 37 s on 16 vCPUs (AMD EPYC).", "r²SCAN single point (48 atoms, 36 k-points): 98 s on 16 vCPUs (Intel Xeon).", "Together these used 36 vCPU-minutes."]}}